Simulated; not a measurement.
{"formula": "KZn4AsP2", "space_group": "R-3m", "property": "relaxed structure and formation energy", "method": {"name": "r²SCAN", "program": "dft", "known_error": "On compounds other than oxides and halides in our tests, it missed measured formation enthalpies by 0.06 eV per atom and volumes by 1.6% on average. Its competing phases and elements may have used any of our builds. Put on one zero, their energies agreed within 0.13 meV per atom in nine of ten, but about one magnetic run in fifty ended in another state."}, "notes": ["A learned potential took the relaxation's first steps, and DFT finished it. No distortion of lower symmetry was looked for, except any that an order of spins or orbitals brings, so the crystal may be unstable against one.", "The hull is built from a list of measured and predicted phases of these elements, in the same method. Most of those were relaxed by a learned potential and then loosely by DFT, which in a few left the potential's cell as it was.", "A label such as Zn1 counts that element's sites, in the structure's order."], "values": {"formation_energy_eV_per_atom": -0.407, "energy_above_hull_meV_per_atom": 10, "cohesive_energy_eV_per_atom": 2.45, "band_gap_eV": 0.79, "gap_is_direct": false, "least_direct_gap_eV": 0.98, "density_g_per_cm3": 4.41, "volume_Å3_per_atom": 20.59, "magnetic_order": "none", "dimensions_of_bonding": 3, "is_polar": false, "nearest_neighbours_Å": {"Zn–P": 2.35, "Zn–As": 2.58, "K–P": 3.31}, "neighbours": {"K": "6 P at 3.31 Å [KP₆ octahedron, angles 76 to 104°]", "Zn1": "1 P at 2.35 Å, 3 As at 2.58 Å and 3 Zn at 3.07 Å [ZnPAs₃ tetrahedron, angles 103 to 115°]", "Zn2": "3 P at 2.37 Å, 3 Zn at 3.07 Å and 1 As at 3.07 Å [ZnP₃As tetrahedron, uneven bonds, angles 99 to 118°]", "As": "8 Zn (6 at 2.58 and 2 at 3.07 Å)", "P": "4 Zn (1 at 2.35 and 3 at 2.37 Å) and 3 K at 3.31 Å"}, "shortest_distances_of_other_pairs_Å": {"K–Zn": 3.58}, "lowest_mixture_of_other_formulas": [{"formula": "K2Zn8As3P3", "space_group": "Cm", "share_of_atoms": 0.5, "formation_energy_eV_per_atom": -0.409, "structure_is_from": "our own calculations"}, {"formula": "K2Zn8AsP5", "space_group": "Amm2", "share_of_atoms": 0.5, "formation_energy_eV_per_atom": -0.416, "structure_is_from": "our own calculations"}], "energy_above_that_mixture_meV_per_atom": 6}, "structure": {"cell": {"a": 4.054, "c": 34.715}, "sites": [["K", "3a", 0, 0, 0], ["Zn", "6c", 0, 0, 0.1982], ["Zn", "6c", 0, 0, 0.4114], ["As", "3b", 0, 0, 0.5], ["P", "6c", 0, 0, 0.266]], "relaxed_in": "r²SCAN", "before_relaxation": {"source": "a calculated one from the Open Quantum Materials Database", "space_group": "R-3m", "cell": {"a": 4.082, "c": 34.699}, "sites": [["K", "3a", 0, 0, 0], ["Zn", "6c", 0, 0, 0.1985], ["Zn", "6c", 0, 0, 0.4123], ["As", "3b", 0, 0, 0.5], ["P", "6c", 0, 0, 0.2668]]}}, "notes_on_the_results": {"notes": ["Through its 3 As and 1 P, Zn1 shares edges with 6 Zn, and corners with 12 Zn (Zn–As–Zn 103 to 180°). Through its 1 As and 3 P, Zn2 shares edges with 3 Zn, and corners with 10 Zn (Zn–P/As–Zn 115 to 180°). That count leaves out K.", "The formation energy is relative to bcc K, hcp Zn, black As (not its usual form) and black P (measured enthalpies usually start from red P or else from white P, which lies higher).", "The crystal lies 10 meV per atom above another structure of this formula, one from our own calculations in space group Cmcm. That structure has a formation energy of −0.417 eV per atom and 19.7 Å³ per atom, and is listed with 16 atoms in its primitive cell. On its own mesh of k-points, that structure's gap is 0.8 eV in r²SCAN (a full calculation, which looks between those k-points, may find it up to 1 eV narrower, or closed).", "The relaxed crystal is itself among the listed phases, one from OQMD.", "No moments survive from a start with parallel spins.", "The band gap is indirect, from Γ to a point near k = (0.41, 0, 1.26). The least direct gap lies at Γ. Here k is in the reciprocal axes of the conventional cell.", "At its size, the gap in r²SCAN is typically 20 to 40% too narrow, by our tests, and can be under half the real one."]}, "run_times": {"relaxation_and_ground_state": ["The learned potential PET-MAD, first guess at the structure, which DFT may not use (8 atoms): 13 s on 4 vCPUs (Intel Xeon).", "r²SCAN single point, 3 runs (8 atoms): from 7 s (64 k-points, spin-polarised) to 9 s (338 k-points) on 4 vCPUs (AMD EPYC), summing to 25 s.", "r²SCAN relaxation (8 atoms, 98 k-points, 4 steps): 9 s on 4 vCPUs (AMD EPYC).", "r²SCAN single point with band energies, 3 runs (8 atoms, 169 k-points): from 7 s (bands at 14 k-points) to 13 s (bands at 89 k-points) on 4 vCPUs (AMD EPYC), summing to 27 s.", "Together these used 4.9 vCPU-minutes."]}}